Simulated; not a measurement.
{"formula": "CaF2", "space_group": "Fm-3m", "property": "pair of antisites", "of": {"defect": "Ca and F on each other's sites", "charge": 0}, "method": {"name": "r²SCAN supercell, relaxed in a fixed cell", "program": "dft", "known_error": "It wasn't checked against measurement; in seven tests a larger cell changed it by up to 0.34 eV, and may change it by more where the two atoms aren't neighbours or leave their sites."}, "notes": ["DFT relaxed at least one pair, and any others may have been relaxed only by a learned potential (PET-OMat).", "Only the neutral defect was calculated, though in a crystal with a gap a charged one may cost less.", "The remaining notes are on the crystal's structure and ground state.", "The gap of a halide in r²SCAN is typically 25 to 35% too narrow, by our tests."], "caution": "The crystal's structure or ground state is in some doubt; see the notes after the results.", "structure": {"cell": {"a": 5.439}, "sites": [["Ca", "4a", 0, 0, 0], ["F", "8c", 0.25, 0.25, 0.25]], "relaxed_in": "r²SCAN", "starting_structure": "a measured one from the Crystallography Open Database"}, "values": {"energy_to_exchange_two_nearby_atoms_eV": null}, "ground_state": {"method": "r²SCAN", "program": "dft", "energy_above_hull_meV_per_atom": 0, "magnetic_order": "none"}, "notes_on_the_results": {"notes": ["Its energy isn't settled. No pair that was calculated stays exchanged: on relaxing, an atom goes back to its own site, or to another site of its element, or a like atom takes the site that it left.", "The remaining notes are on the crystal's structure and ground state.", "Only estimates put some other structures of this formula higher, so one may still be lower. They rest partly on a stored DFT result in the DFT code's r²SCAN+rVV10, shifted by a fit to the scale of the DFT code's r²SCAN, and partly on a structure that a learned potential relaxed, and DFT didn't."]}, "run_times": {"this_property": ["The learned potential PET-OMat, relaxations of a supercell with an antisite pair, 2 runs (60 atoms, 1 defect position): 40 to 82 s each on 16 vCPUs (AMD EPYC).", "r²SCAN relaxation in a fixed cell, 2 runs (60 atoms, 2×2×2 k-mesh): 4.2 min (17 steps) and 7.3 min (40 steps) on 16 vCPUs.", "r²SCAN single point, 4 runs (60 atoms, 2×2×2 k-mesh, spin-polarised): 38 to 80 s each on 16 vCPUs, summing to 4.1 min.", "r²SCAN single point, 2 runs (3 atoms): 1 s (160 k-points) and 3 s (540 k-points) on 4 vCPUs (Intel Xeon).", "Together these used 4.7 vCPU-hours.", "Its runs, timed or not, include those on the perfect crystal."]}}